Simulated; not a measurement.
{"formula": "BaSn3Ge", "space_group": "Cm", "property": "relaxed structure and formation energy", "method": {"name": "r²SCAN", "program": "dft", "known_error": "On alloys and other crystals with few anions or none in our tests, it missed measured formation enthalpies by 0.05 eV per atom and volumes by 1.5% on average. Its competing phases and elements may have used any of our builds. Put on one zero, their energies agreed within 0.13 meV per atom in nine of ten, but about one magnetic run in fifty ended in another state."}, "notes": ["DFT took every step of the relaxation. No distortion of lower symmetry was looked for, except any that an order of spins or orbitals brings, so the crystal may be unstable against one.", "The values with spin–orbit coupling rest on a further run, with no atom moved. All the others leave it out.", "The hull is built from a list of measured and predicted phases of these elements, in the same method. Most of those were relaxed by a learned potential and then loosely by DFT, which in a few left the potential's cell as it was.", "The states at the Fermi level are averaged over about 0.1 eV.", "A label such as Sn1 counts that element's sites, in the structure's order.", "The formation energy is relative to bcc Ba, grey Sn and diamond Ge.", "Our list of phases has no other structure of this formula, so none was compared.", "r²SCAN puts grey tin, the reference for Sn, about 0.1 eV per atom too far below white tin, the metal (against the real difference in Mehl et al., arXiv:2010.07168). So a metal's formation energy can be about 0.1 eV too high for each Sn atom, as our fit to measured intermetallics also finds, with a wide scatter. That changes its energy above the hull only where elemental Sn is a competing phase."], "caution": "Some of these results are doubtful; see the notes after them.", "values": {"formation_energy_eV_per_atom": -0.296, "energy_above_hull_meV_per_atom": 121, "cohesive_energy_eV_per_atom": 3.44, "band_gap_eV": 0.0, "states_at_fermi_level_per_eV_per_atom": 0.36, "unenhanced_sommerfeld_coefficient_mJ_per_K2_per_mol_of_atoms": 0.85, "density_g_per_cm3": 6.14, "volume_Å3_per_atom": 30.61, "magnetic_order": "none", "formation_energy_with_spin_orbit_eV_per_atom": -0.296, "band_gap_with_spin_orbit_eV": 0.0, "states_at_fermi_level_with_spin_orbit_per_eV_per_atom": 0.36, "dimensions_of_bonding": 3, "is_polar": true, "nearest_neighbours_Å": {"Sn–Ge": 2.84, "Ba–Sn": 3.62}, "neighbours": {"Ba": "12 Sn at 3.62 to 4.11 Å and 3 Ge (2 at 3.71 and 1 at 3.89 Å) [1 more Sn at 4.37 Å]", "Sn1": "2 Ge at 2.84 Å, 4 Sn (1 at 2.96, 1 at 3.29 and 2 at 3.50 Å) and 4 Ba (1 at 3.62, 2 at 3.81 and 1 at 4.08 Å) [2 more Sn at 3.98 Å]", "Sn2": "1 Ge at 2.89 Å, 4 Sn (1 at 2.96, 2 at 3.05 and 1 at 3.29 Å) and 4 Ba (2 at 3.72 and 2 at 4.11 Å) [1 more Ba at 4.37 Å]", "Sn3": "2 Ge at 2.84 and 2.99 Å, 4 Sn (2 at 3.05 and 2 at 3.50 Å) and 4 Ba (1 at 3.76, 2 at 3.82 and 1 at 3.94 Å)", "Ge": "5 Sn (3 at 2.84, 1 at 2.89 and 1 at 2.99 Å) and 3 Ba (2 at 3.71 and 1 at 3.89 Å) [2 more Ba at 4.47 Å]"}, "lowest_mixture_of_other_formulas": [{"formula": "BaSn2", "space_group": "P-3m1", "share_of_atoms": 0.6, "formation_energy_eV_per_atom": -0.696, "structure_is_from": "the Materials Project"}, {"formula": "Ge", "share_of_atoms": 0.2}, {"formula": "Sn", "share_of_atoms": 0.2}], "energy_above_that_mixture_meV_per_atom": 121}, "structure": {"cell": {"a": 11.619, "b": 5.184, "c": 5.374, "beta": 109}, "sites": [["Ba", "2a", 0, 0, 0], ["Sn", "2a", 0.2495, 0, 0.7369], ["Sn", "2a", 0.3945, 0, 0.374], ["Sn", "2a", 0.7487, 0, 0.2988], ["Ge", "2a", 0.6461, 0, 0.711]], "relaxed_in": "r²SCAN", "before_relaxation": {"source": "a calculated one from the Alexandria database", "space_group": "P1", "cell": {"a": 5.229, "b": 5.237, "c": 6.551, "alpha": 70.95, "beta": 69.07, "gamma": 89.59}, "sites": [["Ba", "1a", 0, 0, 0], ["Sn", "1a", 0.2517, 0.7256, 0.4981], ["Sn", "1a", 0.6161, 0.621, 0.7836], ["Sn", "1a", 0.7373, 0.2523, 0.4975], ["Ge", "1a", 0.3375, 0.3206, 0.2822]]}}, "notes_on_the_results": {"notes": ["The crystal's relaxation began in space group P1 with 5 atoms in the primitive cell, and ended within 0.03 Å of the higher symmetry of space group Cm.", "Started from a learned potential's guess instead, DFT relaxes the crystal into another form, which isn't clearly lower.", "No moments survive from a start with parallel spins."]}, "run_times": {"relaxation_and_ground_state": ["The learned potential PET-MAD, first guess at the structure, which DFT may not use (5 atoms): 11 s on 4 vCPUs (AMD EPYC).", "r²SCAN single point, 4 runs (5 atoms): from 19 s (216 k-points, light settings) to 21 s (72 k-points, spin-polarised) on 4 vCPUs (AMD EPYC), summing to 80 s.", "r²SCAN single point, 2 runs (5 atoms, spin-polarised, light settings): 12 s (216 k-points) and 12 s (245 k-points) on 16 vCPUs (AMD EPYC).", "r²SCAN relaxation, 5 runs (5 atoms): from 19 s (288 k-points, 6 steps) to 63 s (630 k-points, 9 steps) on 16 vCPUs (AMD EPYC), summing to 3.5 min.", "r²SCAN relaxation (5 atoms, 96 k-points, 5 steps): 32 s on 4 vCPUs (AMD EPYC).", "r²SCAN single point with band energies (5 atoms, 288 k-points, bands at 775 k-points): 23 s on 16 vCPUs (AMD EPYC).", "r²SCAN single point with density of states (5 atoms, 140 k-points, 1,120-point k-mesh for the density of states): 14 s on 16 vCPUs (AMD EPYC).", "r²SCAN+SOC single point with density of states (5 atoms, 140 k-points, 1,120-point k-mesh for the density of states): 46 s on 16 vCPUs (AMD EPYC).", "Together these used 94 vCPU-minutes."]}}